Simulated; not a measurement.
{"series": "Ions by the loss of X from SiFX2, in the gas", "what_changes": "the ligand X", "about": "These values are gathered from the members' own records, and the series may have further members that aren't given here. A pair of members is compared in the methods that have both. The methods disagree on it if two put it in opposite orders, each by more than any stated margin, and it's otherwise too close to tell if one is within that margin. Signs are counted likewise. A percentage is null where the mean size is within the margin. Agreement between methods doesn't show that they're right.", "quantities": [{"quantity": "the threshold at 0 K of dissociative attachment, with the electron on what is lost, in eV", "methods_and_checks": ["A threshold is the least energy that an electron has to bring for the parts at rest, with no barrier or resonance calculated, and a negative one means that the step gives out energy. Single points in PySCF, in a triple-zeta basis with diffuse functions (quadruple zeta for CCSD(T)), on ωB97X-D3(BJ) structures, with a shared spin–orbit shift and, unless the value is vertical, zero-point energy. A member may never have been made. Each ion has the lowest form that any start reached. Other isomers weren't searched for, and may lie lower. Thresholds of attachment aren't checked against measurements."], "members": [{"member": "e⁻ + SiH2F → SiHF + H⁻ (X = H)", "ωB97M-V": 1.55, "PBE0-D3(BJ)": 1.97, "r²SCAN-D4": 2.05, "B2GP-PLYP-D3(BJ)": 1.97, "CCSD(T)": 1.73}, {"member": "e⁻ + SiMe2F → SiMeF + CH3⁻ (X = Me)", "ωB97M-V": 2.16, "PBE0-D3(BJ)": 2.57, "r²SCAN-D4": 2.61, "B2GP-PLYP-D3(BJ)": 2.4, "CCSD(T)": 2.25}, {"member": "e⁻ + SiFCl2 → SiFCl + Cl⁻ (X = Cl)", "ωB97M-V": -0.98, "PBE0-D3(BJ)": -0.61, "r²SCAN-D4": -0.49, "B2GP-PLYP-D3(BJ)": -0.76, "CCSD(T)": -0.83}, {"member": "e⁻ + SiFBr2 → SiFBr + Br⁻ (X = Br)", "ωB97M-V": -1.37, "PBE0-D3(BJ)": -1.0, "r²SCAN-D4": -0.9, "B2GP-PLYP-D3(BJ)": -1.14, "CCSD(T)": -1.26}, {"member": "e⁻ + SiFI2 → SiFI + I⁻ (X = I)", "ωB97M-V": -1.73, "PBE0-D3(BJ)": -1.34, "r²SCAN-D4": -1.3, "B2GP-PLYP-D3(BJ)": -1.45, "CCSD(T)": -1.63}, {"member": "e⁻ + SiF(NH2)2 → SiF(NH2) + NH2⁻ (X = NH2, amido)", "ωB97M-V": 1.67, "PBE0-D3(BJ)": 2.04, "r²SCAN-D4": 2.09, "B2GP-PLYP-D3(BJ)": 1.86, "CCSD(T)": 1.74}, {"member": "e⁻ + SiF(NMe2)2 → SiF(NMe2) + NMe2⁻ (X = NMe2, dimethylamido)", "ωB97M-V": 1.26, "PBE0-D3(BJ)": 1.53, "r²SCAN-D4": 1.53, "B2GP-PLYP-D3(BJ)": 1.45, "CCSD(T)": 1.39}, {"member": "e⁻ + SiF(OH)2 → SiF(OH) + OH⁻ (X = OH, hydroxo)", "ωB97M-V": 1.48, "PBE0-D3(BJ)": 1.85, "r²SCAN-D4": 1.99, "B2GP-PLYP-D3(BJ)": 1.67, "CCSD(T)": 1.61}, {"member": "e⁻ + SiF(OMe)2 → SiF(OMe) + OCH3⁻ (X = OMe, methoxo)", "ωB97M-V": 1.11, "PBE0-D3(BJ)": 1.39, "r²SCAN-D4": 1.5, "B2GP-PLYP-D3(BJ)": 1.35, "CCSD(T)": 1.28}], "agreement": {"margin": 0.05, "all methods": {"on_each_member's_sign": {"agree": 9, "disagree": 0}, "on_each_pair's_order": {"agree": 34, "disagree": 1, "too_close_to_tell": 1}}, "PBE0-D3(BJ) against ωB97M-V": {"on_each_member's_sign": {"agree": 9, "disagree": 0}, "on_each_pair's_order": {"agree": 36, "disagree": 0}, "mean_difference": 0.361, "mean_absolute_difference_as_percent_of_the_mean_size": 24.4, "mean_absolute_difference_in_changes_between_members_as_percent_of_their_mean_size": 3.4}, "r²SCAN-D4 against ωB97M-V": {"on_each_member's_sign": {"agree": 9, "disagree": 0}, "on_each_pair's_order": {"agree": 34, "disagree": 0, "too_close_to_tell": 2}, "mean_difference": 0.437, "mean_absolute_difference_as_percent_of_the_mean_size": 29.5, "mean_absolute_difference_in_changes_between_members_as_percent_of_their_mean_size": 4.9}, "B2GP-PLYP-D3(BJ) against ωB97M-V": {"on_each_member's_sign": {"agree": 9, "disagree": 0}, "on_each_pair's_order": {"agree": 35, "disagree": 1}, "mean_difference": 0.244, "mean_absolute_difference_as_percent_of_the_mean_size": 16.5, "mean_absolute_difference_in_changes_between_members_as_percent_of_their_mean_size": 4.4}, "CCSD(T) against ωB97M-V": {"on_each_member's_sign": {"agree": 9, "disagree": 0}, "on_each_pair's_order": {"agree": 35, "disagree": 0, "too_close_to_tell": 1}, "mean_difference": 0.126, "mean_absolute_difference_as_percent_of_the_mean_size": 8.5, "mean_absolute_difference_in_changes_between_members_as_percent_of_their_mean_size": 2.7}}}, {"quantity": "the threshold at 0 K of dissociative ionisation, in eV", "methods_and_checks": ["A threshold is the least energy that an electron has to bring for the parts at rest, with no barrier or resonance calculated, and a negative one means that the step gives out energy. Single points in PySCF, in a triple-zeta basis with diffuse functions (quadruple zeta for CCSD(T)), on ωB97X-D3(BJ) structures, with a shared spin–orbit shift and, unless the value is vertical, zero-point energy. A member may never have been made. Each ion has the lowest form that any start reached. Other isomers weren't searched for, and may lie lower. The check that follows covers only the members that are marked as within it. On 16 measured thresholds of dissociative ionisation (of halomethanes, three hydrides and three carbonyls), ωB97M-V is off by a mean of 0.25 eV (2.1%), which passes the limit of 3% that was set beforehand, as do its trends."], "members": [{"member": "e⁻ + SiH2F → SiHF⁺ + H + 2 e⁻ (X = H)", "ωB97M-V": 11.76, "PBE0-D3(BJ)": 11.88, "r²SCAN-D4": 11.94, "B2GP-PLYP-D3(BJ)": 11.8, "CCSD(T)": 11.94}, {"member": "e⁻ + SiMe2F → SiMeF⁺ + CH3 + 2 e⁻ (X = Me)", "ωB97M-V": 11.01, "PBE0-D3(BJ)": 11.13, "r²SCAN-D4": 11.01, "B2GP-PLYP-D3(BJ)": 11.04, "CCSD(T)": 11.16}, {"member": "e⁻ + SiFCl2 → SiFCl⁺ + Cl + 2 e⁻ (X = Cl)", "ωB97M-V": 12.73, "PBE0-D3(BJ)": 12.87, "r²SCAN-D4": 12.89, "B2GP-PLYP-D3(BJ)": 12.74, "CCSD(T)": 12.81}, {"member": "e⁻ + SiFBr2 → SiFBr⁺ + Br + 2 e⁻ (X = Br)", "ωB97M-V": 11.75, "PBE0-D3(BJ)": 11.98, "r²SCAN-D4": 12.02, "B2GP-PLYP-D3(BJ)": 11.84, "CCSD(T)": 11.87}, {"member": "e⁻ + SiFI2 → SiFI⁺ + I + 2 e⁻ (X = I)", "ωB97M-V": 10.67, "PBE0-D3(BJ)": 10.94, "r²SCAN-D4": 10.92, "B2GP-PLYP-D3(BJ)": 10.79, "CCSD(T)": 10.74}, {"member": "e⁻ + SiF(NH2)2 → SiF(NH2)⁺ + NH2 + 2 e⁻ (X = NH2, amido)", "ωB97M-V": 11.71, "PBE0-D3(BJ)": 11.76, "r²SCAN-D4": 11.67, "B2GP-PLYP-D3(BJ)": 11.72, "CCSD(T)": 11.81}, {"member": "e⁻ + SiF(NMe2)2 → SiF(NMe2)⁺ + NMe2 + 2 e⁻ (X = NMe2, dimethylamido)", "ωB97M-V": 10.68, "PBE0-D3(BJ)": 10.68, "r²SCAN-D4": 10.54, "B2GP-PLYP-D3(BJ)": 10.68, "CCSD(T)": 10.8}, {"member": "e⁻ + SiF(OH)2 → SiF(OH)⁺ + OH + 2 e⁻ (X = OH, hydroxo)", "ωB97M-V": 13.1, "PBE0-D3(BJ)": 13.17, "r²SCAN-D4": 13.18, "B2GP-PLYP-D3(BJ)": 13.18, "CCSD(T)": 13.29}, {"member": "e⁻ + SiF(OMe)2 → SiF(OMe)⁺ + OCH3 + 2 e⁻ (X = OMe, methoxo)", "ωB97M-V": 12.13, "PBE0-D3(BJ)": 12.14, "r²SCAN-D4": 12.11, "B2GP-PLYP-D3(BJ)": 12.24, "CCSD(T)": 12.37}], "agreement": {"margin": 0.05, "all methods": {"on_each_member's_sign": {"agree": 9, "disagree": 0}, "on_each_pair's_order": {"agree": 32, "disagree": 2, "too_close_to_tell": 2}}, "PBE0-D3(BJ) against ωB97M-V": {"on_each_member's_sign": {"agree": 9, "disagree": 0}, "on_each_pair's_order": {"agree": 32, "disagree": 0, "too_close_to_tell": 4}, "mean_difference": 0.112, "mean_absolute_difference_as_percent_of_the_mean_size": 1.0, "mean_absolute_difference_in_changes_between_members_as_percent_of_their_mean_size": 10.8}, "r²SCAN-D4 against ωB97M-V": {"on_each_member's_sign": {"agree": 9, "disagree": 0}, "on_each_pair's_order": {"agree": 32, "disagree": 0, "too_close_to_tell": 4}, "mean_difference": 0.0822, "mean_absolute_difference_as_percent_of_the_mean_size": 1.1, "mean_absolute_difference_in_changes_between_members_as_percent_of_their_mean_size": 16.9}, "B2GP-PLYP-D3(BJ) against ωB97M-V": {"on_each_member's_sign": {"agree": 9, "disagree": 0}, "on_each_pair's_order": {"agree": 32, "disagree": 0, "too_close_to_tell": 4}, "mean_difference": 0.0544, "mean_absolute_difference_as_percent_of_the_mean_size": 0.5, "mean_absolute_difference_in_changes_between_members_as_percent_of_their_mean_size": 5.5}, "CCSD(T) against ωB97M-V": {"on_each_member's_sign": {"agree": 9, "disagree": 0}, "on_each_pair's_order": {"agree": 32, "disagree": 0, "too_close_to_tell": 4}, "mean_difference": 0.139, "mean_absolute_difference_as_percent_of_the_mean_size": 1.2, "mean_absolute_difference_in_changes_between_members_as_percent_of_their_mean_size": 6.6}}}, {"quantity": "the threshold at 0 K of dissociative attachment, with the electron on what remains, in eV", "methods_and_checks": ["A threshold is the least energy that an electron has to bring for the parts at rest, with no barrier or resonance calculated, and a negative one means that the step gives out energy. Single points in PySCF, in a triple-zeta basis with diffuse functions (quadruple zeta for CCSD(T)), on ωB97X-D3(BJ) structures, with a shared spin–orbit shift and, unless the value is vertical, zero-point energy. A member may never have been made. Each ion has the lowest form that any start reached. Other isomers weren't searched for, and may lie lower. Thresholds of attachment aren't checked against measurements."], "members": [{"member": "e⁻ + SiH2F → SiHF⁻ + H (X = H)", "ωB97M-V": 1.69, "PBE0-D3(BJ)": 1.68, "r²SCAN-D4": 1.76, "B2GP-PLYP-D3(BJ)": 1.8, "CCSD(T)": 1.77}, {"member": "e⁻ + SiMe2F → SiMeF⁻ + CH3 (X = Me)", "ωB97M-V": 1.95, "PBE0-D3(BJ)": 1.99, "r²SCAN-D4": 1.89, "B2GP-PLYP-D3(BJ)": 2.0, "CCSD(T)": 1.94}, {"member": "e⁻ + SiFCl2 → SiFCl⁻ + Cl (X = Cl)", "ωB97M-V": 1.94, "PBE0-D3(BJ)": 2.01, "r²SCAN-D4": 2.14, "B2GP-PLYP-D3(BJ)": 2.0, "CCSD(T)": 1.96}, {"member": "e⁻ + SiFBr2 → SiFBr⁻ + Br (X = Br)", "ωB97M-V": 1.03, "PBE0-D3(BJ)": 1.21, "r²SCAN-D4": 1.33, "B2GP-PLYP-D3(BJ)": 1.18, "CCSD(T)": 1.09}, {"member": "e⁻ + SiFI2 → SiFI⁻ + I (X = I)", "ωB97M-V": 0.12, "PBE0-D3(BJ)": 0.35, "r²SCAN-D4": 0.39, "B2GP-PLYP-D3(BJ)": 0.32, "CCSD(T)": 0.16}, {"member": "e⁻ + SiF(NH2)2 → SiF(NH2)⁻ + NH2 (X = NH2, amido)", "ωB97M-V": 2.74, "PBE0-D3(BJ)": 2.75, "r²SCAN-D4": 2.76, "B2GP-PLYP-D3(BJ)": 2.85, "CCSD(T)": 2.79}, {"member": "e⁻ + SiF(OH)2 → SiF(OH)⁻ + OH (X = OH, hydroxo)", "ωB97M-V": 3.34, "PBE0-D3(BJ)": 3.35, "r²SCAN-D4": 3.47, "B2GP-PLYP-D3(BJ)": 3.5, "CCSD(T)": 3.47}, {"member": "e⁻ + SiF(OMe)2 → SiF(OMe)⁻ + OCH3 (X = OMe, methoxo)", "ωB97M-V": 2.7, "PBE0-D3(BJ)": 2.64, "r²SCAN-D4": 2.72, "B2GP-PLYP-D3(BJ)": 2.92, "CCSD(T)": 2.88}], "agreement": {"margin": 0.05, "all methods": {"on_each_member's_sign": {"agree": 8, "disagree": 0}, "on_each_pair's_order": {"agree": 26, "disagree": 1, "too_close_to_tell": 1}}, "PBE0-D3(BJ) against ωB97M-V": {"on_each_member's_sign": {"agree": 8, "disagree": 0}, "on_each_pair's_order": {"agree": 26, "disagree": 0, "too_close_to_tell": 2}, "mean_difference": 0.0587, "mean_absolute_difference_as_percent_of_the_mean_size": 3.9, "mean_absolute_difference_in_changes_between_members_as_percent_of_their_mean_size": 9.3}, "r²SCAN-D4 against ωB97M-V": {"on_each_member's_sign": {"agree": 8, "disagree": 0}, "on_each_pair's_order": {"agree": 26, "disagree": 0, "too_close_to_tell": 2}, "mean_difference": 0.119, "mean_absolute_difference_as_percent_of_the_mean_size": 6.9, "mean_absolute_difference_in_changes_between_members_as_percent_of_their_mean_size": 12.8}, "B2GP-PLYP-D3(BJ) against ωB97M-V": {"on_each_member's_sign": {"agree": 8, "disagree": 0}, "on_each_pair's_order": {"agree": 26, "disagree": 0, "too_close_to_tell": 2}, "mean_difference": 0.132, "mean_absolute_difference_as_percent_of_the_mean_size": 6.8, "mean_absolute_difference_in_changes_between_members_as_percent_of_their_mean_size": 6.1}, "CCSD(T) against ωB97M-V": {"on_each_member's_sign": {"agree": 8, "disagree": 0}, "on_each_pair's_order": {"agree": 26, "disagree": 0, "too_close_to_tell": 2}, "mean_difference": 0.0688, "mean_absolute_difference_as_percent_of_the_mean_size": 3.7, "mean_absolute_difference_in_changes_between_members_as_percent_of_their_mean_size": 5.9}}}]}